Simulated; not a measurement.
{"formula": "MgZrNi4", "space_group": "F-43m", "property": "plasma frequency and Fermi velocity", "method": {"name": "r²SCAN", "program": "The DFT code and BoltzTraP2 26.3.1", "known_error": "In our tests on 28 metals, its plasma frequencies missed the measured ones by 13% in the median and were mostly too high, most of all in the magnets Fe and FeSn, at 1.7 and 2.6 times the measured."}, "notes": ["BoltzTraP2 interpolated the bands from 104 irreducible k-points. The sums over the Fermi surface are at 300 K, without spin–orbit coupling. The plasma frequency is Drude's, unscreened. All electrons are taken to have one mean free path λ, which isn't calculated. Correlations that make electrons heavier are left out."], "structure": {"cell": {"a": 6.803}, "sites": [["Mg", "4a", 0, 0, 0], ["Zr", "4c", 0.25, 0.25, 0.25], ["Ni", "16e", 0.6258, 0.6258, 0.6258]], "relaxed_in": "r²SCAN", "starting_structure": "a calculated one, made by putting other elements into a structure from the Materials Project or the Crystallography Open Database and relaxing it with the learned potential PET-OMat"}, "values": {"plasma_frequency_eV": 2.68, "rms_fermi_velocity_1e5_m_per_s": 2.85, "resistivity_times_mean_free_path_1e-16_ohm_m2": 20.8}, "ground_state": {"method": "r²SCAN", "program": "dft", "energy_above_hull_meV_per_atom": 0, "magnetic_order": "none"}, "notes_on_the_results": {"notes": ["On their own k-mesh, these sums have 0.44 states per eV and atom at the Fermi level."]}, "run_times": {"this_property": ["r²SCAN single point with band energies, 3 runs (6 atoms, 8×8×8 k-mesh): from 14 s (bands at 45 k-points) to 35 s (bands at 320 k-points) on 4 vCPUs (AMD EPYC), summing to 65 s.", "BoltzTraP2, band interpolation and Boltzmann transport, 2 runs (6 atoms, 5 bands): 4 s (45 irreducible k-points) and 4 s (104 irreducible k-points) on 4 vCPUs (AMD EPYC).", "Together these used 4.9 vCPU-minutes."]}}